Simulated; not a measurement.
{"formula": "GaAl3N4", "space_group": "Pm", "property": "point defect", "of": {"defect": "Si on Al's site", "site": ["Al", "1b", 0.9992, 0.5, 0.4989]}, "method": {"name": "DD-RSH-CAM supercell at one k-point, with the atoms held where r²SCAN left them after a search in PBEsol, and corrected for its size", "program": "VASP 6.6.1, with our DFT code for the band gap and the permittivities, and pydefect 0.10.1 for the correction", "known_error": "Seventeen donors' levels were 0.19 eV from measured ones on average, but the six deeper than 0.1 eV were 0.4 off and the worst 1.7."}, "notes": ["Only the nearest neighbours are listed, so longer bonds may be left out.", "A shallow level's depth isn't the hybrid's own, since the model takes its mass and permittivity from the study in r²SCAN.", "The remaining notes are on the crystal's structure and ground state.", "The gap in r²SCAN is typically 20 to 30% too narrow, by our tests."], "caution": "Some of these results are doubtful; see the notes after them.", "values": {"host_band_gap_eV": 5.7, "stable_charges": [1, 0], "transition_levels": [{"charges": "+1/0", "above_valence_band_eV": 5.64, "below_conduction_band_eV": 0.05, "kind": "shallow donor"}]}, "structure": {"cell": {"a": 5.038, "b": 3.125, "c": 5.411, "beta": 90.04}, "sites": [["Ga", "1a", 0, 0, 0], ["Al", "1a", 0.4985, 0, 0.3346], ["Al", "1b", 0.4988, 0.5, 0.8313], ["Al", "1b", 0.9992, 0.5, 0.4989], ["N", "1a", 0.3888, 0, 0.9999], ["N", "1a", 0.8761, 0, 0.3403], ["N", "1b", 0.3768, 0.5, 0.4991], ["N", "1b", 0.8741, 0.5, 0.8255]], "relaxed_in": "r²SCAN", "starting_structure": "a calculated one from the Materials Project"}, "ground_state": {"method": "r²SCAN", "program": "our DFT code", "energy_above_hull_meV_per_atom": 4, "magnetic_order": "none"}, "notes_on_the_results": {"notes": ["Charges from +1 to −1 were calculated, in a supercell of 64 atoms whose images lie 9.7 Å apart. There, at one mean-value k-point, away from Γ, VASP relaxed eleven defect structures with PBEsol, and then, with r²SCAN, the best at each charge that the defect held. A relaxation stops, often at its first step in the second functional, once it is predicted to gain under 4 meV more in the first or 8 meV in the second, and that gain is counted. One that runs out of steps may have up to 50 meV left. The size correction (after Kumagai and Oba) uses a static permittivity of 8.1 to 9.4 by axis. Of three sites it is on the one that is lowest at a charge of +1, by 0.09 and 0.16 eV in PBEsol. Its other charges were started only there, and on another site its levels may differ.", "VASP then ran DD-RSH-CAM on three of the defect's structures and on the perfect cell, with the atoms held. Those are the states that were stable in r²SCAN or might become so, and the hybrid hasn't tested any other charge. The valence-band top is the perfect cell's highest level, moved by r²SCAN's step from its k-point to the true top, and the gap of 5.7 eV is DD-RSH-CAM's by our DFT code. DD-RSH-CAM's share of exact exchange falls from 100% at short range to 22% at long range, which is the inverse of the crystal's electronic permittivity, and is half way between at 0.3 Å.", "As the Fermi level rises through the gap, the defect's charge goes from +1 to 0. (+1/0) is shallow: no deeper state of its electron was found, and a hydrogen-like model with a calculated band mass of 0.29 free-electron masses binds it by roughly 0.054 eV. No negative state was found to be stable in the gap (though the crossing (+1/−1) lies only 0.44 eV inside the conduction band).", "Counting from the valence-band top, the study from r²SCAN's energies, in HSE06's gap of 4.9 eV, has (+1/0) shallow, about 0.054 eV from the conduction-band bottom by a hydrogen-like model.", "At a charge of +1, it has 4 N at 1.78 Å, where Al had 4 N at 1.88 to 1.90 Å.", "In DD-RSH-CAM some of the charge is in a band at a charge of 0, so that state is left out.", "These further numbers aren't settled. A state at a charge of 0 isn't counted, since some of the charge is in a band. If it is counted, then by DD-RSH-CAM's own states, at +1, 0 and −1, (+1/0) lies 0.25 eV inside the conduction band. The energy of so spread an electron depends on the cell. At its one k-point, the perfect crystal's lowest empty level lies 1.06 eV above the conduction-band bottom, and the electron gains up to 0.46 eV by exchange with itself.", "Another form of this crystal is 3 meV per atom lower, so this one may be unstable to a distortion that this supercell can't hold."]}, "run_times": {"this_property": ["Our DFT code, r²SCAN DFPT permittivity and Born charges with their ground state (8 atoms, 108 k-points, further k-points of its own for the field's response): 5 s on 16 vCPUs (AMD EPYC).", "Our DFT code, RPA@r²SCAN dielectric matrix at one q-point with its ground state (8 atoms, 8 k-points, 765 empty bands, 150 eV screening cutoff): 8 s on 4 vCPUs (AMD EPYC).", "Our DFT code, DD-RSH-CAM single point (8 atoms, 72 k-points): 9 s on 16 vCPUs (AMD EPYC 9R45).", "Our DFT code, DD-RSH-CAM's screened stand-in single point with band energies (8 atoms, 72 k-points, bands at 2 k-points): 20 s on 16 vCPUs (AMD EPYC).", "Our DFT code, r²SCAN single point (8 atoms, 108 k-points): 5 s on 4 vCPUs (AMD EPYC 9R45).", "Our DFT code, HSE06 single point with band energies (8 atoms, 72 k-points, bands at 2 k-points): 32 s on 16 vCPUs (Intel Xeon).", "Our DFT code, r²SCAN single point with band energies (8 atoms, 216 k-points, bands at 4 k-points): 9 s on 4 vCPUs (Intel Xeon Platinum 8375C).", "Our DFT code, r²SCAN DFPT Γ-point phonons, permittivity and Born charges with their ground state (8 atoms, 108 k-points, further k-points of its own for the field's response): 11 s on 16 vCPUs (Intel Xeon).", "pydefect, finite-size charge corrections, 15 runs: 2 to 3 s each on 4 vCPUs, summing to 31 s.", "Its runs, timed or not, include those on the perfect crystal, and the semilocal search for the defect's structures."]}}